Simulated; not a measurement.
{"formula": "Sr2NiRh3Sn4", "space_group": "P-4m2", "property": "electric field gradients and quadrupole couplings", "method": {"name": "r²SCAN", "program": "our DFT code", "known_error": "In our tests on 74 crystals, 83 quadrupole couplings of various elements lay typically 10% from the measured ones, and within 25% four times in five, though small ones can be far off."}, "notes": ["The gradients are for atoms at rest. Vzz is the tensor's principal value of largest size. A coupling is the size of eQVzz/h, for the isotope's tabulated quadrupole moment Q (Stone, IAEA, INDC(NDS)-0833, 2021). A site's number counts its element's sites in the structure's order.", "Spin–orbit coupling is left out, which can move the gradients at and beside Sn. In our tests it moved some heavy elements' by next to nothing, and Bi's in Bi₂Se₃ by over half.", "The gradient at Ni is less sure than the known error says. In our repeats of gradients over 0.3 × 10²¹ V/m² that passed our other checks, our DFT code's and VASP's sizes differed by over a quarter at 17 of 48 sites of Ni and 12 of 44 of Ir, against 4% of all others."], "caution": "Some of these results are doubtful; see the notes after them.", "structure": {"cell": {"a": 4.59, "c": 10.458}, "sites": [["Sr", "2g", 0, 0.5, 0.2412], ["Ni", "1a", 0, 0, 0], ["Rh", "1b", 0.5, 0.5, 0], ["Rh", "2g", 0, 0.5, 0.6301], ["Sn", "1c", 0.5, 0.5, 0.5], ["Sn", "1d", 0, 0, 0.5], ["Sn", "2g", 0, 0.5, 0.8828]], "relaxed_in": "r²SCAN", "starting_structure": "a calculated one from the Alexandria database"}, "values": {"sites": {"Sr": {"Vzz_1e21_V_per_m2": 1.62, "asymmetry": 0.32, "isotope": "87Sr", "quadrupole_coupling_size_MHz": 11.9, "highest_NQR_line_MHz": 1.97}, "Ni": {"Vzz_1e21_V_per_m2": 0.75, "asymmetry": 0.0, "Vzz_axis": "along c", "isotope": "61Ni", "quadrupole_coupling_size_MHz": 2.95, "highest_NQR_line_MHz": 1.47}, "Rh1": {"Vzz_1e21_V_per_m2": 3.11, "asymmetry": 0.0}, "Rh2": {"Vzz_1e21_V_per_m2": -1.69, "asymmetry": 0.08}, "Sn1": {"Vzz_1e21_V_per_m2": -8.42, "asymmetry": 0.0}, "Sn2": {"Vzz_1e21_V_per_m2": -7.4, "asymmetry": 0.0}, "Sn3": {"Vzz_1e21_V_per_m2": 4.16, "asymmetry": 0.59}}}, "ground_state": {"method": "r²SCAN", "program": "our DFT code", "energy_above_hull_meV_per_atom": 36, "magnetic_order": "none"}, "notes_on_the_results": {"notes": ["At Ni, a coarser mesh of k-points changes the gradient by 7%.", "By Löwdin's projections, Ni's d orbitals hold 8.96 electrons, and dxy + dx²−y² − (dxz + dyz)/2 − dz² is −0.10, with z along the axis of Vzz. These counts move charge from anions to cations, so they compare only between sites with like neighbours, and to about 0.03 electron. A positive imbalance makes Vzz more positive, but uneven p orbitals, which aren't counted, often outweigh it.", "At Sr, Rh1, Rh2, Sn1, Sn2 and Sn3, a coarser mesh of k-points may change the gradient by up to a quarter, or by 0.04 × 10²¹ V/m² where it is small."]}, "run_times": {"this_property": ["Our DFT code, r²SCAN single point with electric field gradients (10 atoms, 1,800 k-points): 25 s on 16 vCPUs (AMD EPYC).", "Our DFT code, r²SCAN single point with electric field gradients (10 atoms, 800 k-points): 67 s on 4 vCPUs (AMD EPYC).", "Our DFT code, r²SCAN single point (10 atoms, 384 k-points): 50 s on 4 vCPUs (AMD EPYC).", "Together these used 14 vCPU-minutes."]}}